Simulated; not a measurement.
{"formula": "Cu4Al3", "space_group": "R-3", "property": "orbital make-up of the electronic states", "method": {"name": "r²SCAN, with Löwdin's projections of the states", "program": "our DFT code", "known_error": "In our tests on 61 crystals, our DFT code and VASP agreed within 0.05 eV on a centre and 1 point on a share nine times in ten, but another choice of orbitals often changes a share by 10 to 60% of itself, and typically moves a centre by 0.1 eV, or by 0.3 for an early metal's d and 0.7 for a metal's p."}, "notes": ["Our DFT code projects the states on free atoms' orbitals, made orthogonal by Löwdin's method, and our own script averages over energy, so counts and shares are approximate.", "A shell's centre is the mean energy of the middle 80% of its filled states, over all its element's atoms, and its marks are the means around their 10% and 90% points. Its count includes its share of the bonds, so a formally empty shell has one too.", "Energies are from the Fermi level, and states are counted down to −12 eV, or −17 for Al 3p. A shell may have gaps between its marks, so its centre is a mean and needn't be a level. Weight in a distant band can pull a mark far out, and the centre too.", "Densities of states are of both spins, and are converged to about 5%, except beside narrow peaks and in dips. Those at the Fermi level are averaged over about 0.1 eV, so beside a steep edge they take in its tail.", "The rest of the states lies in shells that aren't named, such as most elements' outer s, or in no orbital, as between the atoms. Most metals' empty p shells aren't projected on, so their neighbours' counts and shares take in part of that weight."], "values": {"filled_shells": {"Cu 3d": {"electrons_per_atom": 9.7, "centre_eV": -4.36, "lower_mark_eV": -5.6, "upper_mark_eV": -3.0}, "Al 3p": {"electrons_per_atom": 2.7, "centre_eV": -4.74, "lower_mark_eV": -8.9, "upper_mark_eV": -1.1}}, "states_at_the_fermi_level_per_eV_per_atom": 0.15, "mean_states_per_eV_per_atom_in_ranges_from_the_fermi_level": {"−1.5 to 0 eV": 0.21, "−0.3 to 0 eV": 0.16, "0 to 0.3 eV": 0.16, "0 to 1.5 eV": 0.29}, "shares_at_the_fermi_level_percent": {"Al 3p": 49, "Cu 3d": 15, "the rest": 36}, "states_at_the_fermi_level_per_eV_per_atom_of_its_element": {"Cu 3d": 0.039, "Al 3p": 0.17}}, "structure": {"cell": {"a": 10.976, "c": 5.081}, "sites": [["Cu", "3a", 0, 0, 0], ["Cu", "3b", 0, 0, 0.5], ["Cu", "18f", 0.0494, 0.2435, 0.1751], ["Al", "18f", 0.0475, 0.2339, 0.6779]], "relaxed_in": "r²SCAN", "starting_structure": "a calculated one from the Alexandria database"}, "ground_state": {"method": "r²SCAN", "program": "our DFT code", "energy_above_hull_meV_per_atom": 24, "magnetic_order": "none"}, "notes_on_the_results": {"notes": ["Within 1.5 eV of the Fermi level the density of states, per eV and atom and averaged over about 0.1 eV, is highest (0.42) at +1.15 eV. Within 1.5 eV of the Fermi level it is lowest (0.15) at +0.05 eV."]}, "run_times": {"this_property": ["Our DFT code, r²SCAN single point with density of states (14 atoms, 8×8×8 k-mesh, 15×15×15 k-mesh for the density of states): 52 s on 16 vCPUs (AMD EPYC)."]}}